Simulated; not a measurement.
{"formula": "Sr2BiPdO6", "space_group": "P2_1/c", "property": "optical response and colour of a metal", "method": {"name": "r²SCAN", "program": "dft", "known_error": "In our tests on 21 metals, its reflectance near 633 nm missed the measured one by 4 percentage points in the median, but by 19 to 28 in copper, TiN and AuAl₂, and in an earlier test by 38 in VN."}, "notes": ["The spectrum is that of independent particles, without local fields or spin–orbit coupling. The free electrons' damping isn't calculated, but taken as 0.1 eV. The transitions between bands are smeared by 0.1 eV, and their lifetimes, which would smooth peaks and dips, are left out.", "A reflectance is a flat surface's at normal incidence, and the colour is that of its mirror reflection in daylight. They and ε are means over polarisations. The film is free-standing and has that mean ε, and the sunlight is AM1.5G. The sphere is far smaller than the wavelength, and a value for a range is a mean over photon energy. The dip is the lowest clear local minimum from 390 to 750 nm, and its place is only rough.", "The lowest plasmon is taken as the first energy at which ε₁ rises through zero with an ε₂ under 2, or under 5 if that zero is sharp. The strongest peak of energy loss can lie far higher."], "values": {"unscreened_plasma_energy_of_free_electrons_eV": 2.5, "least_unscreened_plasma_energy_over_polarisations_eV": 2.44, "polarisation_of_plasmon_and_onset": "none, as they are those of the mean ε", "lowest_plasmon_eV": 0.72, "interband_onset_eV": 0.95, "width_of_clear_window_above_plasmon_eV": 0.23, "reflectance_percent": {"450 nm": 33, "550 nm": 30, "633 nm": 25, "650 nm": 24}, "permittivity_at_633_nm": {"ε1": 5.5, "ε2": 5.0}, "dip_in_reflectance": {"wavelength_nm": 670, "reflectance_percent": 24}, "interband_ε2": {"0.5 eV": 0.04, "0.75 eV": 0.03, "1 eV": 1.9, "1.25 eV": 11, "1.5 eV": 9.9, "2 eV": 5.1, "3 eV": 5.8, "5 eV": 2.2}, "colour_CIELAB": {"L*": 62, "a*": -6, "b*": -4, "C*": 8}, "sunlight_absorbed_by_an_opaque_piece_percent": 68, "daylight_through_a_10_nm_film_percent": 50, "width_of_hyperbolic_range_eV": 0.0, "absorption_of_a_small_sphere_in_water_um2_per_um3": {"400 to 700 nm": 18, "700 to 1350 nm": 7.8}, "mean_interband_ε2_from_800_to_2500_nm": 4.8}, "structure": {"cell": {"a": 5.768, "b": 5.815, "c": 9.973, "beta": 124.94}, "sites": [["Sr", "4e", 0.2601, 0.0396, 0.7514], ["Bi", "2a", 0, 0, 0], ["Pd", "2d", 0.5, 0, 0.5], ["O", "4e", 0.1806, 0.0196, 0.2569], ["O", "4e", 0.257, 0.7049, 0.0401], ["O", "4e", 0.3376, 0.2168, 0.0401]], "relaxed_in": "r²SCAN", "starting_structure": "a calculated one from the Alexandria database"}, "ground_state": {"method": "r²SCAN", "program": "dft", "energy_above_hull_meV_per_atom": 27, "magnetic_order": "none"}, "notes_on_the_results": {"notes": ["The free electrons' plasma energy is 2.50 eV (2.6 at 46° from c, 2.5 at 11° from a and 2.4 along b). With the transitions between bands, the lowest plasmon lies at 0.72 eV, where the mean ε₁ rises through zero and ε₂, with the free electrons' part, is 1.6.", "Up to 8 eV, the mean ε₂ of the transitions between bands has local peaks of 12 at 1.4 eV and 9.3 at 2.5 eV. It first reaches 1 at 0.95 eV. It stays under 1 from the plasmon up to 0.95 eV, which is a clear window of 0.23 eV.", "Between 0.5 and 5 eV, a small sphere of it in water absorbs with its most prominent peak at 4.00 eV, where its cross-section for each volume is 60 μm² per μm³ and ε is −0.06 + 3.8i. The sphere's plasmon needs ε₁ near −3.5 and a small ε₂.", "From 3.83 eV to 4.02 eV, ε₁ is negative for one polarisation and positive for another. But to count as hyperbolic it has to be larger in size than ε₂ in both, and no such range is 0.05 eV wide. Within that stretch it comes nearest at 3.96 eV, where ε is −0.09 + 4.1i along b and 0.09 + 4.1i at 56° from c."]}, "run_times": {"this_property": ["r²SCAN single point with independent-particle optics (20 atoms, 216 k-points, 115 empty bands): 58 min on 16 vCPUs (AMD EPYC)."]}}